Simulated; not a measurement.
{"film": "amorphous InGaZnO₄ of low density (4.75 g/cm³)", "defect": "an added water molecule", "series": "Water molecules in amorphous InGaZnO₄ of low density (4.75 g/cm³), from site to site", "method": "Plane-wave PAW DFT in our DFT code, at the one k-point (¼, ¼, ¼) and at the film's own fixed lattice. r²SCAN found the structures, with the middle of a smooth cutoff at 330 eV in the searches and then at 540 eV. HSE06, DD-PBE0 and HISS are single points at those structures, at 510 eV. DD-PBE0 has 1/ε∞ = 0.337 of exact exchange, by the film's calculated ε∞, and HISS is a double range-separated hybrid. An even number of electrons was relaxed without spin, and then tested for a lower magnetic state in r²SCAN, but not in the hybrids. \"HSE06, relaxed\" is no single point, but has each structure converged again in HSE06. At each charge DFT relaxed starting structures about the site. Where a first round of those gave a form of the wanted sort, with an even number of electrons, a learned potential proposed more. The lowest form of that sort was taken, which needn't be the lowest in the cell. Where hops were searched, it then settled, step by step, into any lower minimum that it reaches with its charge kept, either over less than 0.2 eV or, if that minimum is no hop away, by a way no higher than its lowest hop. The film wasn't annealed about it. Only the neutral molecule was searched, whole or split into two hydroxyls. For those, each H in turn was also tried on every O within 6 Å of the chosen one, so they needn't be neighbours. The first starts lay within about 3.5 Å of the chosen O, and were followed wherever they relaxed to. No dispersion correction was added, which would lower a molecule's energy in the film. Its turning and rattling are treated as harmonic vibrations, which is crude in a wide void. A formation energy counts from the free molecule at rest. The edges are from a 2×2×2 mesh through Γ. Electrons that spread over more than a quarter of the atoms are the band's, and give no value. Atoms' charges and spins, lengths and harmonic wavenumbers are r²SCAN's, the last with all but the defect's own atoms held. A free energy adds the ideal gases, those atoms' modes and an O₂'s spin states, less the chosen O's three modes for each O of the film that those atoms include or replace, and no other change in the film's vibrations or edges. To see whether the glass itself had relaxed, each of r²SCAN's forms was undone and relaxed, which can miss a gain. A form one hop away wasn't, and may include one. It's the end of a hop that was recorded, and others may end lower. In, Ga and Zn count as bonded to O, F or N within 2.65, 2.35 and 2.5 Å, and to Cl within 0.35 more. Two anions are bonded within 2.1 Å, or 2.3 with Cl. A metal's count of O leaves out an added O₂. Its bond to O is broken or made if it passes that length by 0.15 Å on both sides. Coordinates are in Å from the middle of the defect's anions, or from the O that has most of a lone hole, as are a form's distances to the chosen site and to other forms. The film's change leaves out any atom that is added or taken out, with its bonds.", "film's_making": "The film is modelled by 8 cubic, periodic and stoichiometric cells of 168 atoms, with no surface and no hydrogen of their own. A learned potential cooled each from a melt, at 10 K/ps from 1,900 to 700 K, in a swollen box that it then released, which left it less dense, with wider voids. r²SCAN relaxed the cells to zero pressure, though a cube keeps a shear stress of about 1 GPa, and aged them: it put a vacancy (neutral, and +2) or a proton at each O, or a hydride beside each metal atom, relaxed, undid that and relaxed again, and kept any form that was over 0.04 eV lower with no O–O or metal–metal bond. A wider search can still find lower ones. A sputtered or ALD film isn't made so, and its structure may differ.", "known_errors": "At 30 sites of ten such defects in three compositions, r²SCAN's search was repeated with up to twice the starts and other random shakes. Of their 55 forms, 51 kept their energy within 0.05 eV. The other four differed by 0.3 to 0.5 eV (20 to 35% of r²SCAN's mean gap), two each way, so a search can miss a lower form. In cells four times as large, relaxed again in r²SCAN at the lower cutoff and with no new search, 55 formation energies moved by 0.13 eV, and 39 levels by 0.12 (root mean squares; both about 9% of that gap). Those of charged added O, of two holes and of two trapped electrons moved by up to 0.5. At the same structures, 16 r²SCAN levels differed in VASP by 0.04 eV, and 47 formation energies by 0.08 (root mean squares; 3 and 6% of that gap).", "lab_check": "No energy or level of this defect in an amorphous film was compared with a measurement, so those and their trends with composition are unchecked. In crystals, the enthalpies of making Zn(OH)₂, GaOOH and In(OH)₃ from their metals' oxides and water vapour were compared with measured ones, at 298 K and with r²SCAN's harmonic modes. HSE06's were 20% off (0.14 eV for each H₂O; a root mean square), within our bar of 0.2 eV, DD-PBE0's 19%, HISS's 18% and r²SCAN's 6%. HSE06's changes between metals were off by 97% of the measured changes (0.2 eV), which misses our bar of 50%, mostly as it binds GaOOH's water too weakly. The other hybrids' were about as far off, and r²SCAN's by 25%.", "cell": {"atoms": "In24 Ga24 Zn24 O96", "side_Å": 13.91, "film's_density_g/cm³": 4.75}, "site": "cell 2, site 118, an O that was chosen beside its cell's widest void", "cell's_gap_eV": {"r²SCAN": 1.58, "HSE06": 2.71, "DD-PBE0": 4.26, "HISS": 3.59, "HSE06, relaxed": 2.72}, "charges": [{"charge": "0", "starting_structures": "146", "it_is": "two hydroxyls", "its_anions": [{"atom": "O", "its_metals_(and_how_many_O_each_has)": "Zn at 2.03 Å (4 O), Zn at 2.07 Å (4 O), In at 2.20 Å (6 O)", "Bader_charge_e": -1.26}, {"atom": "O", "its_metals_(and_how_many_O_each_has)": "Zn at 1.95 Å (4 O), In at 2.19 Å (6 O)", "Bader_charge_e": -1.26}], "hydrogen": [{"nearest_O_Å": 0.976, "next_O_Å": 2.0, "between_those_O_Å": 2.84, "nearest_O's_metals": "Zn at 1.95 Å (4 O), In at 2.19 Å (6 O)", "other_H_Å": 3.836, "Bader_charge_e": 0.59}, {"nearest_O_Å": 0.984, "next_O_Å": 1.85, "between_those_O_Å": 2.62, "nearest_O's_metals": "Zn at 2.03 Å (4 O), Zn at 2.07 Å (4 O), In at 2.20 Å (6 O)", "other_H_Å": 3.836, "Bader_charge_e": 0.61}], "from_the_chosen_site_Å": 4.11, "film's_change": {"furthest_move": "O by 1.18 Å", "move_over_0.5_Å": "4 O", "bonds_broken": "1 In–O"}, "atoms_within_3.5_Å_xyz": "Zn -0.44 -1.17 -0.58; O 1.35 -0.50 0.20; O -1.35 0.50 -0.20; H 1.07 -0.54 1.14; H -2.29 0.39 -0.47; In -0.56 1.97 -1.62; O -1.16 -2.23 0.89; O 1.32 2.26 -0.87; Zn 2.53 1.15 0.10; O -0.62 0.28 -3.13; O -0.25 -2.48 -2.01; O 1.35 -1.80 2.47", "its_own_atoms'_wavenumbers_cm⁻¹": [3532, 3408, 1070, 1004, 911, 816, 457, 409, 398, 330, 282, 234], "formation_energy_eV": {"r²SCAN": -1.63, "HSE06": -1.44, "DD-PBE0": -1.44, "HISS": -1.46, "HSE06, relaxed": -1.43}, "to_add_for_a_free_energy_eV": {"against": "0.01 bar of H₂O", "100 °C": 0.87}, "lowest_form_of_the_other_sort": {"it_is": "a whole molecule", "its_anions": [{"atom": "O", "its_metals_(and_how_many_O_each_has)": "Zn at 2.01 Å (4 O)", "Bader_charge_e": -1.23}], "hydrogen": [{"nearest_O_Å": 1.009, "next_O_Å": 1.58, "between_those_O_Å": 2.58, "nearest_O's_metals": "Zn at 2.01 Å (4 O)", "other_H_Å": 1.58, "Bader_charge_e": 0.65}, {"nearest_O_Å": 0.966, "next_O_Å": 2.68, "between_those_O_Å": 3.44, "nearest_O's_metals": "Zn at 2.01 Å (4 O)", "other_H_Å": 1.58, "Bader_charge_e": 0.62}], "from_the_chosen_site_Å": 4.98, "film's_change": {"furthest_move": "Zn by 0.34 Å"}, "atoms_within_3.5_Å_xyz": "O 0.00 0.00 0.00; H 0.90 -0.24 0.27; H 0.06 0.94 -0.38; Zn -1.49 -0.01 1.36; O -0.11 2.46 -0.77; O -0.58 -1.01 2.81; O -2.00 1.88 1.48; O 2.50 2.08 0.32; O -3.19 -0.73 0.96; O 2.47 0.25 2.38; O 0.45 1.70 3.01; Ga -1.52 3.13 0.28", "its_own_atoms'_wavenumbers_cm⁻¹": [3762, 2871, 1663, 982, 699, 459, 352, 228, 105], "formation_energy_eV": {"r²SCAN": -1.34, "HSE06": -1.17, "DD-PBE0": -1.19, "HISS": -1.22, "HSE06, relaxed": -1.17}, "to_add_for_a_free_energy_eV": {"against": "0.01 bar of H₂O", "100 °C": 0.82}}}], "two_hydroxyls_over_the_whole_molecule_eV": {"r²SCAN": -0.28, "HSE06": -0.26, "DD-PBE0": -0.25, "HISS": -0.24, "HSE06, relaxed": -0.26}, "notes": ["At charge 0, the film doesn't go back once the defect is undone, but in r²SCAN stays 0.06 eV over where it began."], "note_on_the_runs": "A run of rough relaxations has up to four, with the time of all and the steps of the longest.", "run_times": ["rough r²SCAN relaxations of a search, in our DFT code, 42 runs (168 to 171 atoms): 77 to 3,098 s each on 4 vCPUs (AMD EPYC, Intel Xeon).", "relaxations with a learned potential, and not DFT (171 atoms): 6 s on one shared H100.", "r²SCAN relaxation and single point, in our DFT code, 3 runs (168 to 171 atoms): 221 to 671 s each on 8 vCPUs (AMD EPYC, Intel Xeon).", "single points in HSE06, DD-PBE0, HISS, with the search for lower states, in our DFT code, 2 runs (171 atoms): 44 to 45 s each on one H100.", "HSE06 relaxation and single point, in our DFT code, 2 runs (171 atoms): 34 to 43 s each on one H100.", "r²SCAN force constants by finite differences, in our DFT code, 3 runs (168 to 171 atoms): 604 to 2,571 s each on 8 vCPUs (AMD EPYC, Intel Xeon).", "the molecule H₂O in each method, with its modes, in our DFT code (3 atoms): 276 s on 8 vCPUs (Intel Xeon).", "rough r²SCAN relaxations of a search, in our DFT code (168 atoms): 14 s on one H200.", "r²SCAN relaxation and single point, in our DFT code (168 atoms): 16 s on one H200.", "single points in HSE06, DD-PBE0, HISS, with the search for lower states, in our DFT code (168 atoms): 40 s on one H200.", "HSE06 relaxation and single point, in our DFT code (168 atoms): 22 s on one H200.", "single points in r²SCAN, HSE06, DD-PBE0, HISS, with the search for lower states, in our DFT code (168 atoms): 138 s on one H200.", "single points in HSE06, with the search for lower states, in our DFT code (168 atoms): 42 s on one H200."]}